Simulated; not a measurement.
{"material": "MoSTe on WSe₂", "family": "stacked monolayers of transition-metal dichalcogenides", "design": {"first": "WSe2", "second": "MoSTe"}, "what": "The band offsets of one monolayer on another. The barrier for an electron is the second sheet's conduction edge less the first's, and for a hole the first's valence edge less the second's. Where a sheet's two faces are of different elements, the one named last faces the other sheet. A polar sheet's free structure may be given either way up. No sheet's stability was tested. Structures are Cartesian, in Å.", "method": "Each free sheet is relaxed in r²SCAN+rVV10 within its structure type, after a rough relaxation in PBEsol. Its band edges against the vacuum are HSE06's, with r²SCAN's shift by spin–orbit coupling. A slightly strained common cell, relaxed in r²SCAN+rVV10, adds the dipole that joining makes. It stands for a twisted or incommensurate stack, on which the spacing and binding depend. The sheets' mixing of states and screening of each other are left out, as are excitons, and an alloy is one ordered cell. All is in VASP, without spin polarisation.", "check_against_measurements": {"summary": "Five measured barriers for electrons, all between dichalcogenides of Mo, W or Pt, were missed by 0.07 eV on average, and the difference between two that share a sheet by 0.13 eV, against 0.29 for predicting no change. Three are differences of excitons' energies that neglect their binding, so are probably too small (Baranowski 2017, Catanzaro 2023, Zhao 2024), one is converted from a valence offset (Li 2021, with Goryca 2019's gaps), and the only one from tunnelling spectra was missed by 0.26 eV (Zhang 2025). No polar sheet, no sheet of Zr, Hf or Pd, and no gap or binding energy was checked.", "properties": {"barrier for electrons": {"bar": "missed, with only five measured junctions and four independent changes, where it asks for six of each (their error in a change was 0.13 eV, against 0.29 for predicting none)", "least_change_taken_as_resolved": "0.3 eV"}}, "failed": {"barrier for holes": "an error in a change of 1.12 eV, against a bar of 0.35 and 1.07 for predicting no change, mostly through three doubtful measurements among nine"}}, "caution": "Some of these results are doubtful; see the notes after them.", "first": {"name": "WSe2", "formula": "WSe2", "structure_type": "trigonal prisms, like MoS₂", "edges_against_the_facing_vacuum_eV": {"r2SCAN": {"valence": -5.308, "conduction": -3.622}, "HSE06": {"valence": -5.493, "conduction": -3.472}, "HSE06_with_spin_orbit_shift": {"valence": -5.248, "conduction": -3.527}}, "edges_in_this_cell's_zone": ["K", "K"], "gap_eV": 1.72, "least_direct_gap_eV": 1.72, "vacuum_rise_from_far_to_facing_side_eV": -0.0, "before_relaxing": {"symbols": ["Se", "W", "Se"], "cell": [[3.3667, 0.0, 0.0], [-1.68335, 2.915648, 0.0], [0.0, 0.0, 17.362545]], "positions": [[-0.0, 1.943765, 7.0], [0.0, 0.0, 8.681272], [-0.0, 1.943765, 10.362545]]}, "relaxed": {"symbols": ["Se", "W", "Se"], "cell": [[3.304491, 0.0, 0.0], [-1.652245, 2.861773, 0.0], [0.0, 0.0, 17.333978]], "positions": [[-0.0, 1.907849, 7.0], [-0.0, 0.0, 8.666989], [-0.0, 1.907849, 10.333978]]}}, "second": {"name": "MoSTe", "formula": "MoTeS", "structure_type": "trigonal prisms, like MoS₂", "edges_against_the_facing_vacuum_eV": {"r2SCAN": {"valence": -4.525, "conduction": -3.407}, "HSE06": {"valence": -4.752, "conduction": -3.243}, "HSE06_with_spin_orbit_shift": {"valence": -4.738, "conduction": -3.248}}, "edges_in_this_cell's_zone": ["0.06 Å⁻¹ from Γ", "K"], "gap_eV": 1.49, "least_direct_gap_eV": 1.747, "vacuum_rise_from_far_to_facing_side_eV": -1.564, "before_relaxing": {"symbols": ["S", "Mo", "Te"], "cell": [[3.1571, 0.0, 0.0], [-1.57855, 2.734129, 0.0], [0.0, 0.0, 17.622371]], "positions": [[-0.0, 1.822753, 7.0], [0.0, 0.0, 8.576602], [-0.0, 1.822753, 10.622371]]}, "relaxed": {"symbols": ["S", "Mo", "Te"], "cell": [[3.353592, 0.0, 0.0], [-1.676796, 2.904296, 0.0], [0.0, 0.0, 17.358721]], "positions": [[-0.0, 1.936197, 7.0], [-0.0, 0.0, 8.468787], [-0.0, 1.936197, 10.358721]]}}, "alignment": "type II, with electrons in WSe₂ and holes in MoSTe, 1.28 eV apart", "barriers_from_first_into_second_eV": {"electron": 0.207, "hole": -0.438}, "stack": {"principal_strains": [[0.0075, 0.0075], [-0.0073, -0.0073]], "spacing_A": 3.741, "rigid_binding_meV_per_A2": 17.87, "rise_of_second_sheet_by_the_dipole_eV": -0.072, "before_relaxing": {"symbols": ["Se", "W", "Se", "Se", "W", "Se", "Se", "W", "Se", "Se", "W", "Se", "Se", "W", "Se", "Se", "W", "Se", "Se", "W", "Se", "S", "Mo", "Te", "S", "Mo", "Te", "S", "Mo", "Te", "S", "Mo", "Te", "S", "Mo", "Te", "S", "Mo", "Te", "S", "Mo", "Te"], "cell": [[8.808055, 0.0, 0.0], [4.404028, 7.628, 0.0], [0.0, 0.0, 24.121699]], "positions": [[8.808056, 5.085333, 7.0], [7.549762, 6.538286, 8.666989], [8.808056, 5.085333, 10.333978], [3.145734, 3.995619, 7.0], [10.695495, 5.448572, 8.666989], [3.145734, 3.995619, 10.333978], [6.291468, 2.905905, 7.0], [5.033174, 4.358857, 8.666989], [6.291468, 2.905905, 10.333978], [9.437202, 1.81619, 7.0], [8.178908, 3.269143, 8.666989], [9.437202, 1.81619, 10.333978], [3.774881, 0.726476, 7.0], [2.516587, 2.179429, 8.666989], [3.774881, 0.726476, 10.333978], [11.324643, 7.264762, 7.0], [5.662321, 1.089714, 8.666989], [11.324643, 7.264762, 10.333978], [5.662322, 6.175048, 7.0], [0.0, 0.0, 8.666989], [5.662322, 6.175048, 10.333978], [11.005495, 4.892096, 17.121699], [10.376349, 6.708286, 15.652912], [11.005495, 4.892096, 13.762978], [7.859761, 3.802381, 17.121699], [7.230615, 5.618572, 15.652912], [7.859761, 3.802381, 13.762978], [1.568293, 1.622953, 17.121699], [9.747202, 3.439143, 15.652912], [1.568293, 1.622953, 13.762978], [4.714027, 2.712667, 17.121699], [4.084881, 4.528857, 15.652912], [4.714027, 2.712667, 13.762978], [7.230615, 0.533238, 17.121699], [6.601468, 2.349429, 15.652912], [7.230615, 0.533238, 13.762978], [8.488908, 7.071524, 17.121699], [3.455734, 1.259714, 15.652912], [8.488908, 7.071524, 13.762978], [5.343174, 5.98181, 17.121699], [0.31, 0.17, 15.652912], [5.343174, 5.98181, 13.762978]]}, "relaxed": {"symbols": ["Se", "W", "Se", "Se", "W", "Se", "Se", "W", "Se", "Se", "W", "Se", "Se", "W", "Se", "Se", "W", "Se", "Se", "W", "Se", "S", "Mo", "Te", "S", "Mo", "Te", "S", "Mo", "Te", "S", "Mo", "Te", "S", "Mo", "Te", "S", "Mo", "Te", "S", "Mo", "Te"], "cell": [[8.808055, 0.0, 0.0], [4.404028, 7.628, 0.0], [0.0, 0.0, 24.437749]], "positions": [[8.808032, 5.085441, 7.000312], [7.550685, 6.53854, 8.659129], [8.809089, 5.08571, 10.320652], [3.145589, 3.995678, 7.000941], [10.695187, 5.44796, 8.659148], [3.146468, 3.994771, 10.319177], [6.291674, 2.906023, 7.001079], [5.033359, 4.358361, 8.659638], [6.293548, 2.90577, 10.320723], [9.437337, 1.816434, 7.00037], [8.179029, 3.269752, 8.659305], [9.433744, 1.817727, 10.316697], [3.774916, 0.726192, 7.001021], [2.51617, 2.179182, 8.659848], [3.77371, 0.728538, 10.319766], [11.324197, 7.264799, 7.000401], [5.66255, 1.090067, 8.660565], [11.322911, 7.26065, 10.31678], [5.662535, 6.174684, 7.0], [-0.000711, 6.7e-05, 8.657162], [5.664678, 6.176181, 10.311869], [11.00524, 4.892177, 17.437705], [10.376327, 6.708877, 15.960068], [11.003929, 4.894443, 14.057515], [7.860329, 3.802834, 17.436161], [7.231066, 5.617668, 15.960283], [7.859056, 3.800847, 14.056503], [1.567763, 1.623223, 17.437749], [9.747462, 3.439375, 15.959558], [1.572565, 1.621878, 14.060184], [4.714327, 2.712327, 17.435815], [4.083515, 4.528204, 15.960789], [4.712854, 2.712092, 14.056441], [7.230551, 0.534188, 17.436563], [6.601243, 2.350171, 15.960025], [7.231548, 0.537025, 14.06025], [8.489204, 7.070917, 17.436545], [3.456466, 1.259058, 15.960521], [8.48931, 7.06994, 14.057623], [5.343056, 5.981218, 17.436964], [0.310364, 0.170646, 15.961534], [5.340782, 5.980371, 14.064741]]}}, "notes_on_the_results": {"warnings": ["One barrier is too near zero for this method to settle the type of alignment."]}, "run_times": ["r²SCAN+rVV10 relaxation of a free sheet in VASP, on 10×10 k-points, 2 runs (3 atoms): 314 to 472 s each on 16 vCPUs (Intel Xeon).", "r²SCAN and HSE06 bands of a free sheet in VASP, on 18×18 k-points, 2 runs (3 atoms): 209 to 262 s each on 16 vCPUs (Intel Xeon).", "r²SCAN bands of a free sheet with spin–orbit coupling in VASP, on 36×36 k-points, 2 runs (3 atoms): 470 to 575 s each on 16 vCPUs (AMD EPYC, Intel Xeon).", "r²SCAN+rVV10 search for the stack's spacing in VASP, on 3×3 k-points (42 atoms): 1,827 s on 16 vCPUs (AMD EPYC).", "r²SCAN+rVV10 relaxation of the stack in VASP, on 3×3 k-points (42 atoms): 1,584 s on 16 vCPUs (Intel Xeon).", "r²SCAN+rVV10 energy and dipole of the stack in VASP, on 3×3 k-points (42 atoms): 676 s on 16 vCPUs (Intel Xeon).", "r²SCAN+rVV10 energy and dipole of the stack's lower sheet in VASP, on 3×3 k-points (21 atoms): 459 s on 16 vCPUs (Intel Xeon).", "r²SCAN+rVV10 energy and dipole of the stack's upper sheet in VASP, on 3×3 k-points (21 atoms): 415 s on 16 vCPUs (Intel Xeon)."]}